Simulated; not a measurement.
{"material": "amorphous SiO₂/largely crystalline HfO₂ with an oxide layer of 75% Zr and 25% Al", "family": "dipole layers between amorphous silica and largely crystalline hafnia", "design": {"dopant": "Zr", "codopant": "Al", "share": 25}, "added_cations_1e14_per_cm2": {"Al": 1.81, "Zr": 5.44}, "method": "Learned potentials made this structure. NEP89 quenched the two films, and PET-MAD relaxed them, and then, with every mass set to 25 u, melted the middle of the stack at 5000 K, held it at 3200 K for 4.5 ps, cooled it to 1400 K in 9 ps and then to 100 K, and relaxed it. r²SCAN at 500 eV (PAW, Γ point, dipole correction) then relaxed it for up to 12 steps, towards 0.12 eV/Å. Atoms tagged 0 stayed where the potentials put them, and those tagged 2 moved as one body. The undoped stacks' and crystalline oxides' values were calculated beforehand in the DFT code, with the same PAW files. A threshold shift is the vacuum step of a blank, which is the same stack with a layer of HfO₂, less this stack's.", "check_against_measurements": "This method missed its check: for six elements, differences between mean shifts were 0.32 V off, where 0.25 was allowed and predicting no change gives 0.44. That supports a large change's direction, and not its size. The other quantities are unchecked. Measured with Al alone, in other stacks: +40 mV for each 10¹⁴/cm² (Suarez-Segovia et al., IEEE Electron Device Letters), and +0.12 V for 0.56 nm of its oxide (Zheng et al., IEEE Transactions on Electron Devices, 2022). No measured shift was compared for Zr.", "limits": "There is no silicon channel, gate metal or fixed charge, and the layer was put at the interface by hand. The potentials have no explicit long-range electrostatics. PET-MAD's energies favour large dipoles more than r²SCAN's do, so it probably exaggerates differences between layers. The slab's free faces can set its gap. The melt's height is fixed by an assumed volume for each oxide, which the added thickness mostly repeats.", "note": "This is one small glass. Its step scatters from glass to glass by 0.6 to 1.2 V, depending on the layer, so only the mean of many is a prediction. A state's shares are as the DFT code divides it among the atoms, and another division would give other shares.", "zero_of_the_shifts": "The blank only adds HfO₂ to HfO₂, which should shift nothing, yet its vacuum step lies 0.26 ± 0.05 V from that of the stack with no layer, for an unknown cause. So the zero of these shifts is unsure by about that much, and those from the blank were mostly more negative than the measured ones. This layer's mean shift is negative from the blank and positive from the stack with no layer, so the calculation doesn't show which way it moves a threshold.", "threshold_shift_of_all_cells_V": {"mean": -0.049, "standard_error": 0.066, "cells": 128, "mean_from_the_stack_with_no_layer": 0.216}, "r2SCAN": {"vacuum_step_hafnia_less_silica_eV": -0.593, "slab_gap_eV": 3.976, "highest_filled_state_shares": {"Si": 0.0, "O": 0.94, "Hf": 0.05, "Zr": 0.0, "Al": 0.0}, "lowest_empty_state_shares": {"Si": 0.0, "O": 0.32, "Hf": 0.09, "Zr": 0.58, "Al": 0.0}, "threshold_shift_V": -0.647, "largest_force_left_eV_per_angstrom": 0.089, "dopants": {"Al": {"effective_coordination_number": 4.3, "oxygen_bond_angstrom": 1.798, "share_of_its_oxygens_on_Si": 0.29, "share_of_its_oxygens_on_Hf": 0.43}, "Zr": {"effective_coordination_number": 4.93, "oxygen_bond_angstrom": 2.063, "share_of_its_oxygens_on_Si": 0.41, "share_of_its_oxygens_on_Hf": 0.48}}, "Si_O_Si_bridges": 42, "oxygens_on_one_Si": 12, "O_O_bonds": 0}, "structure_from_the_learned_potentials": {"cell_angstrom": [10.5, 10.5, 29.0], "elements": "Si Si O O O O Si Si O Si Si Si O O Si O O O O O Si Si Si O Si Si O O Si Si O Si O O O O O Si Si O O O O O O O O O O O Si O Si O O O Si O O O Si O O O O O O O O Si Si O O O O O Hf Hf Hf O O O Hf O O O O O Hf O Hf O Hf O O O O Hf O O Hf O Hf Hf Hf O O Hf Hf O Hf O O O O O Hf O O O O O Hf Hf Hf O Hf O Hf O O O O O O Hf O O O O O Hf O Hf O Zr O Zr O Al O O O O O O O O Zr O O Zr O Al Zr O Zr", "tags": "11101110100010000010101010011111000100001110011001001010010111100110010111211111121212222121212112221222111211222212111221212112221111222222112111111111111111111111111", "positions_angstrom": [[1.94, 0.279, 12.361], [8.096, 1.032, 9.188], [9.06, 3.468, 10.725], [2.651, 1.291, 7.197], [2.364, 9.496, 13.244], [9.782, 8.481, 11.311], [2.998, 9.31, 14.725], [8.625, 1.405, 6.088], [7.948, 6.51, 12.214], [2.862, 2.906, 7.127], [1.826, 6.92, 8.48], [10.411, 3.842, 6.038], [2.049, 5.839, 9.603], [6.499, 3.457, 7.361], [7.624, 4.631, 7.405], [4.256, 3.054, 6.206], [7.015, 5.874, 6.581], [8.949, 10.359, 5.665], [8.446, 9.92, 12.885], [7.37, 8.236, 5.539], [9.501, 10.077, 11.673], [3.783, 0.12, 7.234], [2.552, 4.332, 9.92], [3.461, 9.398, 6.203], [8.838, 7.196, 11.003], [7.291, 8.768, 8.745], [8.755, 1.414, 7.731], [7.496, 4.207, 13.463], [8.994, 3.803, 13.969], [7.607, 3.781, 10.091], [8.905, 6.793, 16.943], [10.267, 4.428, 11.137], [2.096, 7.242, 5.334], [6.136, 8.044, 7.855], [7.091, 1.838, 5.601], [1.143, 3.77, 10.577], [9.135, 4.276, 6.95], [0.604, 6.722, 5.822], [6.324, 7.329, 6.392], [3.176, 3.6, 8.586], [2.468, 1.663, 13.072], [0.323, 0.316, 12.249], [7.183, 2.292, 9.66], [7.843, 4.937, 8.969], [9.776, 2.42, 5.456], [7.688, 7.798, 10.0], [1.673, 8.382, 9.23], [1.421, 3.504, 6.621], [3.222, 7.095, 7.657], [10.152, 4.301, 12.799], [3.409, 7.758, 6.179], [8.639, 8.682, 7.786], [6.825, 5.325, 12.448], [4.869, 7.239, 5.67], [3.793, 8.085, 10.733], [10.0, 7.893, 5.556], [8.78, 8.806, 6.138], [2.495, 10.453, 10.865], [7.026, 10.352, 8.993], [6.568, 4.463, 11.105], [2.502, 2.496, 14.51], [4.13, 8.126, 14.64], [9.911, 5.968, 10.682], [5.224, 0.85, 7.01], [3.758, 9.966, 8.696], [9.388, 4.977, 15.006], [3.651, 4.636, 11.045], [0.204, 5.249, 5.201], [0.657, 6.54, 7.439], [2.946, 9.214, 9.894], [5.748, 2.313, 6.489], [9.076, 0.464, 10.361], [3.986, 2.768, 15.244], [6.218, 2.736, 20.106], [7.906, 2.564, 23.794], [8.649, 9.908, 19.981], [7.586, 5.968, 18.289], [4.769, 4.284, 19.721], [4.942, 7.789, 19.714], [8.657, 4.22, 18.092], [0.852, 9.636, 20.175], [2.656, 6.068, 23.787], [10.437, 7.878, 19.663], [10.348, 2.566, 23.737], [9.565, 8.891, 18.012], [7.908, 6.062, 23.789], [2.65, 9.567, 23.791], [10.302, 7.819, 21.78], [9.053, 7.815, 23.366], [1.807, 9.028, 15.77], [6.466, 9.563, 22.266], [0.983, 2.567, 20.11], [9.054, 0.812, 23.369], [0.939, 6.01, 20.165], [7.579, 4.31, 21.977], [6.369, 7.764, 18.09], [8.575, 0.99, 17.657], [3.8, 0.815, 23.367], [5.052, 0.814, 21.782], [7.581, 0.811, 21.98], [2.191, 2.495, 18.429], [5.053, 7.813, 21.78], [3.8, 7.816, 23.364], [3.802, 4.316, 23.368], [10.074, 0.774, 19.66], [6.184, 9.485, 20.106], [1.099, 4.275, 18.133], [1.216, 6.068, 22.26], [7.521, 9.684, 18.394], [6.079, 9.662, 16.396], [6.466, 6.062, 22.265], [7.58, 7.815, 21.978], [5.052, 4.314, 21.784], [10.304, 0.815, 21.781], [3.74, 9.347, 19.488], [10.349, 6.067, 23.734], [2.384, 5.883, 17.793], [6.158, 0.796, 18.378], [3.626, 2.514, 19.929], [2.33, 7.819, 21.972], [2.331, 0.818, 21.975], [3.634, 1.094, 17.834], [6.465, 2.561, 22.267], [7.418, 2.608, 18.447], [1.214, 9.568, 22.261], [0.644, 1.204, 17.916], [4.621, 0.608, 19.698], [10.344, 9.568, 23.736], [1.217, 2.567, 22.263], [2.655, 2.567, 23.792], [6.226, 6.021, 20.133], [6.683, 5.75, 15.965], [9.0, 6.266, 19.646], [3.714, 6.134, 19.388], [5.091, 9.563, 23.734], [9.053, 4.312, 23.364], [5.097, 2.563, 23.74], [5.099, 6.067, 23.74], [7.902, 9.564, 23.799], [2.331, 4.317, 21.977], [1.325, 6.279, 16.028], [10.139, 4.363, 19.628], [10.303, 4.313, 21.778], [0.183, 8.095, 16.458], [1.97, 4.023, 14.287], [0.893, 5.66, 14.217], [6.095, 4.429, 18.17], [5.093, 4.317, 16.315], [4.163, 6.213, 16.615], [8.351, 6.402, 15.341], [1.284, 7.562, 18.16], [3.818, 0.153, 15.065], [7.385, 7.852, 14.757], [3.603, 3.985, 17.793], [8.956, 2.507, 19.84], [9.201, 2.383, 14.667], [6.292, 2.601, 16.487], [9.619, 9.832, 15.491], [10.088, 1.172, 16.089], [5.43, 5.954, 12.939], [2.061, 6.501, 12.863], [3.729, 6.455, 11.893], [9.854, 7.439, 14.521], [8.748, 8.889, 14.242], [5.03, 0.951, 16.401], [1.429, 1.811, 15.527], [5.632, 7.728, 15.878]]}, "structure_after_r2SCAN": {"cell_angstrom": [10.5, 10.5, 29.0], "elements": "Si Si O O O O Si Si O Si Si Si O O Si O O O O O Si Si Si O Si Si O O Si Si O Si O O O O O Si Si O O O O O O O O O O O Si O Si O O O Si O O O Si O O O O O O O O Si Si O O O O O Hf Hf Hf O O O Hf O O O O O Hf O Hf O Hf O O O O Hf O O Hf O Hf Hf Hf O O Hf Hf O Hf O O O O O Hf O O O O O Hf Hf Hf O Hf O Hf O O O O O O Hf O O O O O Hf O Hf O Zr O Zr O Al O O O O O O O O Zr O O Zr O Al Zr O Zr", "tags": "11101110100010000010101010011111000100001110011001001010010111100110010111211111121212222121212112221222111211222212111221212112221111222222112111111111111111111111111", "positions_angstrom": [[2.058, 0.419, 12.328], [8.102, 1.038, 9.184], [9.134, 3.516, 10.709], [2.651, 1.291, 7.197], [2.484, 9.684, 13.264], [9.837, 8.555, 11.289], [3.186, 9.577, 14.723], [8.625, 1.405, 6.088], [8.035, 6.578, 12.227], [2.862, 2.906, 7.127], [1.826, 6.92, 8.48], [10.411, 3.842, 6.038], [2.058, 5.829, 9.576], [6.499, 3.457, 7.361], [7.624, 4.631, 7.405], [4.256, 3.054, 6.206], [7.015, 5.874, 6.581], [8.949, 10.359, 5.665], [8.57, 10.105, 12.834], [7.37, 8.236, 5.539], [9.616, 10.172, 11.618], [3.783, 0.12, 7.234], [2.596, 4.352, 9.929], [3.461, 9.398, 6.203], [8.899, 7.262, 10.997], [7.291, 8.768, 8.745], [8.755, 1.414, 7.731], [7.601, 4.317, 13.52], [9.124, 3.986, 13.997], [7.662, 3.8, 10.116], [9.112, 7.071, 16.878], [10.325, 4.497, 11.132], [2.096, 7.242, 5.334], [6.136, 8.044, 7.855], [7.091, 1.838, 5.601], [1.201, 3.807, 10.611], [9.135, 4.276, 6.95], [0.604, 6.722, 5.822], [6.324, 7.329, 6.392], [3.176, 3.6, 8.586], [2.6, 1.832, 12.98], [0.439, 0.424, 12.173], [7.223, 2.308, 9.693], [7.843, 4.937, 8.969], [9.776, 2.42, 5.456], [7.715, 7.825, 10.006], [1.692, 8.377, 9.25], [1.421, 3.504, 6.621], [3.222, 7.095, 7.657], [10.228, 4.427, 12.782], [3.409, 7.758, 6.179], [8.639, 8.682, 7.786], [6.918, 5.392, 12.48], [4.869, 7.239, 5.67], [3.875, 8.116, 10.695], [10.0, 7.893, 5.556], [8.78, 8.806, 6.138], [2.58, 10.493, 10.845], [7.026, 10.352, 8.993], [6.66, 4.496, 11.159], [2.7, 2.705, 14.41], [4.322, 8.406, 14.628], [9.956, 6.029, 10.643], [5.224, 0.85, 7.01], [3.758, 9.966, 8.696], [9.533, 5.206, 14.974], [3.732, 4.7, 11.007], [0.204, 5.249, 5.201], [0.657, 6.54, 7.439], [2.968, 9.223, 9.9], [5.748, 2.313, 6.489], [9.16, 0.493, 10.282], [4.18, 3.047, 15.128], [6.448, 3.056, 20.041], [8.128, 2.896, 23.738], [8.869, 10.24, 19.928], [7.809, 6.28, 18.263], [4.998, 4.6, 19.663], [5.17, 8.11, 19.664], [8.878, 4.543, 18.06], [1.076, 9.955, 20.114], [2.878, 6.401, 23.732], [10.679, 8.188, 19.608], [10.57, 2.899, 23.681], [9.79, 9.177, 17.959], [8.13, 6.395, 23.733], [2.871, 9.9, 23.735], [10.524, 8.152, 21.724], [9.274, 8.148, 23.311], [2.013, 9.32, 15.794], [6.688, 9.896, 22.21], [1.214, 2.893, 20.059], [9.275, 1.145, 23.313], [1.175, 6.327, 20.112], [7.801, 4.643, 21.921], [6.591, 8.068, 18.026], [8.803, 1.278, 17.597], [4.022, 1.147, 23.311], [5.274, 1.146, 21.726], [7.803, 1.144, 21.925], [2.424, 2.808, 18.383], [5.274, 8.145, 21.724], [4.022, 8.149, 23.308], [4.024, 4.648, 23.312], [10.306, 1.089, 19.619], [6.412, 9.804, 20.044], [1.324, 4.583, 18.082], [1.438, 6.401, 22.205], [7.75, 9.997, 18.346], [6.266, 9.964, 16.333], [6.688, 6.395, 22.21], [7.802, 8.148, 21.923], [5.274, 4.647, 21.728], [10.525, 1.147, 21.725], [3.979, 9.669, 19.42], [10.571, 6.4, 23.678], [2.62, 6.175, 17.728], [6.392, 1.113, 18.312], [3.856, 2.838, 19.877], [2.552, 8.152, 21.916], [2.553, 1.151, 21.919], [3.875, 1.409, 17.779], [6.687, 2.893, 22.211], [7.646, 2.919, 18.387], [1.435, 9.901, 22.206], [0.884, 1.514, 17.881], [4.861, 0.928, 19.634], [10.566, 9.901, 23.68], [1.439, 2.9, 22.208], [2.877, 2.9, 23.736], [6.459, 6.349, 20.076], [6.879, 6.025, 15.882], [9.234, 6.592, 19.595], [3.953, 6.451, 19.322], [5.313, 9.896, 23.678], [9.275, 4.645, 23.308], [5.319, 2.896, 23.684], [5.32, 6.4, 23.684], [8.123, 9.897, 23.743], [2.553, 4.65, 21.921], [1.561, 6.524, 15.94], [10.372, 4.683, 19.575], [10.525, 4.646, 21.722], [0.376, 8.342, 16.404], [2.12, 4.217, 14.156], [1.035, 5.851, 14.186], [6.317, 4.743, 18.107], [5.312, 4.604, 16.237], [4.394, 6.508, 16.574], [8.532, 6.664, 15.292], [1.485, 7.82, 18.084], [3.988, 0.445, 15.009], [7.579, 8.126, 14.725], [3.822, 4.285, 17.72], [9.182, 2.82, 19.769], [9.378, 2.586, 14.708], [6.495, 2.912, 16.421], [9.831, 10.061, 15.429], [10.336, 1.386, 16.074], [5.522, 6.025, 12.964], [2.142, 6.661, 12.763], [3.836, 6.513, 11.879], [10.038, 7.663, 14.457], [8.943, 9.127, 14.203], [5.243, 1.248, 16.314], [1.644, 2.04, 15.454], [5.836, 8.014, 15.847]]}, "run_times": ["melt and quench of 2 cells with the learned potential PET-MAD, 64 runs (167 atoms): 2,811 to 7,148 s each on 4 vCPUs (AMD EPYC, Intel Xeon).", "r²SCAN relaxation, 128 runs (167 atoms): 130 to 963 s each on 16 vCPUs (AMD EPYC, Intel Xeon).", "HSE06 single point, 4 runs (167 atoms): 444 to 1,041 s each on 16 vCPUs (AMD EPYC, Intel Xeon)."]}